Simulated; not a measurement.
{"formula": "Ti6CuZn5", "space_group": "Cmmm", "property": "altermagnetism and spin splitting", "method": {"name": "r²SCAN", "program": "dft", "known_error": "Its classing of a given order agreed with a second analysis for all 137 antiferromagnets in our tests, so it is as sure as the calculated order and structure."}, "notes": ["In the calculated order, spins are parallel out to 3.12 Å, and opposed in all of the Ti1–Ti1 pairs at 3.15 Å and in all of the Ti2–Ti2 pairs at 3.17 Å. An element's sites are numbered as they come in the structure. The real crystal's pattern can be another.", "The remaining notes are on the crystal's structure and ground state.", "r²SCAN can give a metal moments that are too large, or that the real one lacks, and can choose the wrong order."], "values": {"is_altermagnet": false, "largest_spin_moment_within_a_sphere_μB": 0.7}, "structure": {"cell": {"a": 4.359, "b": 13.074, "c": 6.421}, "sites": [["Ti", "4k", 0, 0, 0.2455], ["Ti", "8n", 0, 0.3356, 0.2468], ["Cu", "2b", 0.5, 0, 0], ["Zn", "2c", 0.5, 0, 0.5], ["Zn", "4i", 0, 0.1672, 0], ["Zn", "4j", 0, 0.1683, 0.5]], "relaxed_in": "r²SCAN", "starting_structure": "a calculated one from the Alexandria database"}, "ground_state": {"method": "r²SCAN", "program": "dft", "energy_above_hull_meV_per_atom": 39, "magnetic_order": "antiferromagnetic"}, "notes_on_the_results": {"notes": ["It isn't an altermagnet, since an inversion takes one spin's atoms to the other's, which makes the two spins' bands the same at every k-point. None of the orders that were searched is one."]}}